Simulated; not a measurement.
{"formula": "Rb2BiPaO6", "space_group": "Fm-3m", "property": "effective masses", "method": {"name": "r²SCAN without spin–orbit coupling or phonons, as the bare bands' conductivity masses, averaged over each edge's carriers at 300 K", "program": "The DFT code and BoltzTraP2 26.3.1"}, "notes": ["The distance to the next band is the least at one k-point, among the states within 0.1 eV of the edge.", "In reality an actinide's 5f bands are much changed by spin–orbit coupling and by correlation, which are left out, so the figures for any edge that is made of them are only a rough guide.", "The remaining notes are on the crystal's structure and ground state.", "Few compounds of Pa have been made, so a missing competing phase is likelier than usual.", "Where empty 5f levels set the gap, that in r²SCAN can be far narrower than a hybrid functional's, and we haven't tested it against measurement.", "With spin–orbit coupling a gap in r²SCAN is usually too narrow, so it needn't be nearer the real one than the gap without."], "caution": "Some of these results are doubtful; see the notes after them.", "values": {"electron_mass_mₑ": 0.58, "electron_density_of_states_mass_mₑ": 1.2, "effective_density_of_conduction_states_at_300_K_per_cm3": 3.1e+19, "conduction_bottom_at": "X", "distance_to_the_next_conduction_band_eV": 1.72, "hole_mass_mₑ": 3.5, "hole_density_of_states_mass_mₑ": 17, "effective_density_of_valence_states_at_300_K_per_cm3": 1.8e+21, "valence_top_at": "Γ", "distance_to_the_next_valence_band_eV": 0.0}, "structure": {"cell": {"a": 8.588}, "sites": [["Rb", "8c", 0.25, 0.25, 0.25], ["Bi", "4a", 0, 0, 0], ["Pa", "4b", 0.5, 0.5, 0.5], ["O", "24e", 0.2477, 0, 0]], "relaxed_in": "r²SCAN", "starting_structure": "a calculated one from the Alexandria database"}, "ground_state": {"method": "r²SCAN", "program": "dft", "energy_above_hull_meV_per_atom": 0, "magnetic_order": "none"}, "notes_on_the_results": {"notes": ["Three bands meet at the valence top, to within 5 meV.", "HSE06 puts the valence top at L, so the holes' masses may differ from these.", "With spin–orbit coupling the valence top is at L, so the holes' masses may differ from these."], "on_the_method": {"known_error": "We have no test on bands as narrow as its holes', whose masses depend strongly on the functional, and whose real carriers often hop as small polarons."}}, "run_times": {"this_property": ["r²SCAN single point with band energies, 4 runs (10 atoms, 4×4×4 k-mesh): from 7 s (bands at 20 k-points) to 14 s (bands at 124 k-points) on 4 vCPUs, summing to 36 s.", "r²SCAN single point with band energies, 3 runs (10 atoms, 4×4×4 k-mesh): from 6 s (bands at 248 k-points) to 11 s (bands at 320 k-points) on 16 vCPUs (AMD EPYC), summing to 25 s.", "BoltzTraP2, band interpolation and Boltzmann transport (10 atoms, 4 bands, 400 irreducible k-points): 19 s on 4 vCPUs (AMD EPYC).", "Together these used 10 vCPU-minutes."]}}